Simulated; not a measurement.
{"formula": "MnNiP2", "space_group": "Pmc2_1", "property": "magnetocrystalline anisotropy and orbital moments", "method": {"name": "r²SCAN with spin–orbit coupling, in the projected form, by second variation, summed by tetrahedra, without the spins' canting", "program": "dft", "known_error": "On 20 ferromagnetic metals in our tests, given their measured structures and orders, it had the measured easy direction for 16 and the anisotropy constant within a factor of two for 10, but another order can reverse its sign. r²SCAN has no unique form for spins that can tilt. On 60 random magnets with small cells, in the DFT code but with smearing, older PAW data and coarser k-meshes, the spin–orbit part in its multicollinear form, which we trust less, differed from the projected form's by a median of 21%, and had the other sign for 6."}, "notes": ["In the calculated order, spins are opposed in all of the Mn–Mn pairs at 2.67 Å and in none at 3.26 Å. The real crystal's pattern can be another.", "The anisotropy is for 0 K, and includes the dipolar energy. We haven't tested the orbital moments against measurements.", "The remaining notes are on the crystal's structure and ground state.", "r²SCAN can give a metal moments that are too large, or that the real one lacks, and can choose the wrong order."], "values": {"anisotropy_constant_MJ_per_m3": 0.16, "anisotropy_energy_meV_per_magnetic_atom": 0.048, "easy_axis": "a", "hard_axis": "c", "direction_is_clear_of_the_k_point_error": true, "orbital_moments_μB": {"spins along a": {"Mn": 0.008, "Ni": -0.001}, "spins along b": {"Mn": 0.009, "Ni": -0.004}}}, "structure": {"cell": {"a": 3.263, "b": 5.726, "c": 5.184}, "sites": [["Mn", "2a", 0, 0.0562, 0], ["Ni", "2b", 0.5, 0.4563, -0.0084], ["P", "2a", 0, 0.3233, 0.684], ["P", "2b", 0.5, 0.1718, 0.2989]], "relaxed_in": "r²SCAN", "starting_structure": "a calculated one from the Materials Project"}, "ground_state": {"method": "r²SCAN", "program": "dft", "energy_above_hull_meV_per_atom": 53, "magnetic_order": "antiferromagnetic"}, "notes_on_the_results": {"notes": ["Spin–orbit coupling is added to the collinear state by second variation. In r²SCAN the spin moments within atomic spheres are Mn ±1.97 μB.", "The easiest direction is a. Spins along b cost 0.048 meV per magnetic atom more, and along c, the hardest, 0.154. The barrier between the first two is K = 0.159 MJ/m³, to within about 0.013 from the k-points and how they are summed.", "In meV per magnetic atom, the energy along b less that along a is made of +0.0371 from spin–orbit coupling in second variation with smearing, −0.0015 from removing the smearing and +0.0125 from the dipolar fields between the atoms (without a sample's shape). Half the change in each element's spin–orbit energy is Mn +0.0073, Ni +0.0313, P −0.0015. That splits what two elements cause together equally between them, and would add up to the first part if second order were exact.", "Orbital moments are means over a site's atoms, projected on orthogonalised (Löwdin) atomic orbitals, in second variation, and positive where parallel to the atom's spin.", "The dipolar part is summed over the spin density of the run without spin–orbit coupling. It leaves out each atom's field on itself, taking an atom to be all the points that lie nearest to it. With touching spheres as the atoms, it would be +0.0127 meV per magnetic atom, in place of +0.0125.", "In its projected form, r²SCAN sees the spin density only along the direction that is being tested, so a tilt of the spins away from that direction has no exchange field. Symmetry lets the spins cant when they lie along some of these directions. The projected form leaves out the energy of that canting, which can exceed the whole anisotropy, and reverse its sign.", "The finest k-mesh has 1,728 points. The directions' energies are summed on it by tetrahedra, which have no smearing but converge more slowly with the k-mesh. The density, the spin and orbital moments and the elements' shares have a Gaussian smearing of 0.1 eV. The PAW data and the cutoff, of 528 eV, are the defaults of the DFT code."]}, "run_times": {"this_property": ["r²SCAN single point (16 atoms, 216 k-points, spin-polarised): 42 s on 8 vCPUs (Intel Xeon).", "NumPy and SciPy, dipolar sum over the spin density: 6 s on 8 vCPUs (Intel Xeon).", "r²SCAN single point with force-theorem magnetic anisotropy, continued from the converged state (16 atoms, 216 k-points, 1,728-point k-mesh for the non-self-consistent bands, spin-polarised): 6.3 min on 8 vCPUs (Intel Xeon).", "Together these used 57 vCPU-minutes."]}}